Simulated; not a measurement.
{"formula": "GaAl2As3", "space_group": "Cc", "property": "effective masses", "method": {"name": "r²SCAN without spin–orbit coupling or phonons, as the bare bands' conductivity masses, averaged over each edge's carriers at 300 K", "program": "The DFT code and BoltzTraP2 26.3.1", "known_error": "In our tests against HSE06 with spin–orbit coupling, r²SCAN's mean masses were 8% off for the electrons of 12 semiconductors and 13% off for the holes of nine, which were mostly too light."}, "notes": ["A carrier's mass is the harmonic mean over directions.", "The distance to the next band is the least at one k-point, among the states within 0.1 eV of the edge.", "Coordinates of k are in the reciprocal axes of the conventional cell.", "The remaining notes are on the crystal's structure and ground state.", "The gap in r²SCAN is typically 20 to 30% too narrow, by our tests."], "values": {"electron_mass_mₑ": 0.36, "electron_masses_by_direction_mₑ": {"along b": 0.34, "at 19° from the normal to the bc plane": 0.34, "at 19° from c": 0.39}, "electron_density_of_states_mass_mₑ": 0.79, "effective_density_of_conduction_states_at_300_K_per_cm3": 1.8e+19, "conduction_bottom_at": "zone-boundary point k = (0, 1, 0)", "distance_to_the_next_conduction_band_eV": 0.24, "hole_mass_mₑ": 0.48, "hole_masses_by_direction_mₑ": {"normal to the bc plane": 0.47, "along b": 0.48, "along c": 0.48}, "hole_density_of_states_mass_mₑ": 1.5, "effective_density_of_valence_states_at_300_K_per_cm3": 4.6e+19, "valence_top_at": "Γ", "distance_to_the_next_valence_band_eV": 0.0}, "structure": {"cell": {"a": 6.948, "b": 12.042, "c": 6.947, "beta": 109.41}, "sites": [["Ga", "4a", 0, 0.0831, 0], ["Al", "4a", 0.0002, 0.2499, 0.4999], ["Al", "4a", 0.4993, 0.0833, 0.4998], ["As", "4a", 0.3745, 0.4166, 0.1248], ["As", "4a", 0.3749, 0.25, 0.6251], ["As", "4a", 0.3752, 0.0834, 0.125]], "relaxed_in": "r²SCAN", "starting_structure": "a calculated one from the Alexandria database"}, "ground_state": {"method": "r²SCAN", "program": "dft", "energy_above_hull_meV_per_atom": 3, "magnetic_order": "none"}, "run_times": {"this_property": ["r²SCAN single point with band energies, 6 runs (12 atoms, 36 k-points): from 11 s (bands at 64 k-points) to 58 s (bands at 269 k-points) on 16 vCPUs, summing to 3.7 min.", "BoltzTraP2, band interpolation and Boltzmann transport (12 atoms, 6 bands, 705 irreducible k-points): 28 s on 4 vCPUs (Intel Xeon).", "Together these used 62 vCPU-minutes."]}}